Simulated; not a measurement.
{"material": "amorphous SiO₂/largely crystalline HfO₂ with an oxide layer of 50% Dy and 50% Ga", "family": "dipole layers between amorphous silica and largely crystalline hafnia", "design": {"dopant": "Ga", "codopant": "Dy", "share": 50}, "added_cations_1e14_per_cm2": {"Dy": 3.63, "Ga": 3.63}, "method": "Learned potentials made this structure. NEP89 quenched the two films, and PET-MAD relaxed them, and then, with every mass set to 25 u, melted the middle of the stack at 5000 K, held it at 3200 K for 4.5 ps, cooled it to 1400 K in 9 ps and then to 100 K, and relaxed it. r²SCAN in our DFT code at 500 eV (PAW, Γ point, dipole correction) then relaxed it for up to 12 steps, towards 0.12 eV/Å. Atoms tagged 0 stayed where the potentials put them, and those tagged 2 moved as one body. The undoped stacks' and crystalline oxides' values were calculated beforehand in our DFT code, with the same PAW files. A threshold shift is the vacuum step of a blank, which is the same stack with a layer of HfO₂, less this stack's. The learned potential is poor for open 4f shells, so it melted Y in place of Dy, and only the DFT relaxation tells the two apart. There Dy is trivalent, with its 4f electrons held in the core, so their levels are left out of the gap.", "check_against_measurements": "This method missed its check: for six elements, differences between mean shifts were 0.32 V off, where 0.25 was allowed and predicting no change gives 0.44. That supports a large change's direction, and not its size. The other quantities are unchecked. Measured with Dy alone, in other stacks: about −0.25 V from a 1 nm cap, of which an unknown share reached the interface (Van Elshocht et al., Journal of Vacuum Science and Technology B 27, 209, 2009). No measured shift was compared for Ga.", "limits": "There is no silicon channel, gate metal or fixed charge, and the layer was put at the interface by hand. The potentials have no explicit long-range electrostatics. PET-MAD's energies favour large dipoles more than r²SCAN's do, so it probably exaggerates differences between layers. The slab's free faces can set its gap. The melt's height is fixed by an assumed volume for each oxide, which the added thickness mostly repeats.", "note": "This is one small glass. Its step scatters from glass to glass by 0.6 to 1.2 V, depending on the layer, so only the mean of many is a prediction. A state's shares are as our DFT code divides it among the atoms, and another division would give other shares.", "caution": "Some of these results are doubtful; see the notes after them.", "zero_of_the_shifts": "The blank only adds HfO₂ to HfO₂, which should shift nothing, yet its vacuum step lies 0.26 ± 0.05 V from that of the stack with no layer, for an unknown cause. So the zero of these shifts is unsure by about that much, and those from the blank were mostly more negative than the measured ones. This layer's mean shift is negative from the blank and positive from the stack with no layer, so the calculation doesn't show which way it moves a threshold.", "threshold_shift_of_all_cells_V": {"mean": -0.204, "standard_error": 0.069, "cells": 127, "mean_from_the_stack_with_no_layer": 0.061}, "r2SCAN": {"vacuum_step_hafnia_less_silica_eV": -0.512, "slab_gap_eV": 4.219, "highest_filled_state_shares": {"O": 0.96, "Si": 0.0, "Hf": 0.04, "Ga": 0.0, "Dy": 0.0}, "lowest_empty_state_shares": {"O": 0.4, "Si": 0.0, "Hf": 0.59, "Ga": 0.01, "Dy": 0.0}, "threshold_shift_V": -1.19, "largest_force_left_eV_per_angstrom": 0.11, "dopants": {"Dy": {"effective_coordination_number": 6.01, "oxygen_bond_angstrom": 2.292, "share_of_its_oxygens_on_Si": 0.38, "share_of_its_oxygens_on_Hf": 0.57}, "Ga": {"effective_coordination_number": 4.11, "oxygen_bond_angstrom": 1.883, "share_of_its_oxygens_on_Si": 0.33, "share_of_its_oxygens_on_Hf": 0.6}}, "Si_O_Si_bridges": 43, "oxygens_on_one_Si": 10, "O_O_bonds": 0}, "structure_from_the_learned_potentials": {"cell_angstrom": [10.5, 10.5, 29.0], "elements": "O O O O O Si Si Si Si O Si Si O O O O O O O O Si Si O O Si Si O O O O Si O O Si Si O O Si O O Si Si Si Si O Si O O O O O O Si Si O O O Si O O O O O Si O O O O O Si O O Hf O Hf Hf Hf Hf O O O O O O O O O O O Hf O O O O O O O O O O O O O O Hf Hf Hf O O O O O Hf Hf Hf O O O O O Hf Hf Hf Hf Hf Hf O Hf O Hf Hf O O O O O Hf Hf O O Hf O O O Ga O O O Dy O Dy Ga O O Ga Ga O O Dy O O O Dy O", "tags": "01101001111001001110010101100011110000111111101110000111000000000011100122111121112121122122212112121221121221212121121212212222112211112122211211111111111111111111", "positions_angstrom": [[1.5, 6.109, 8.758], [0.241, 1.651, 11.806], [10.106, 9.748, 12.024], [9.453, 1.032, 5.431], [9.825, 2.472, 14.314], [4.208, 8.184, 6.436], [9.647, 2.476, 6.226], [9.21, 3.838, 13.68], [0.376, 8.412, 11.603], [4.417, 8.871, 11.735], [7.354, 3.512, 9.559], [3.072, 6.487, 8.624], [7.533, 4.379, 8.127], [10.03, 4.461, 12.324], [8.498, 3.562, 5.812], [2.8, 2.696, 7.75], [2.228, 1.399, 10.044], [1.072, 3.681, 10.5], [5.896, 5.804, 12.881], [9.347, 2.106, 7.789], [7.524, 4.675, 6.541], [10.031, 4.204, 10.69], [7.769, 8.031, 7.869], [2.583, 2.382, 12.473], [6.704, 9.218, 7.899], [0.049, 6.719, 9.086], [7.653, 3.806, 13.205], [3.265, 4.152, 5.666], [8.193, 6.123, 6.156], [9.105, 8.671, 5.629], [1.587, 2.302, 11.193], [5.805, 0.432, 13.79], [9.209, 0.488, 9.92], [6.853, 0.146, 12.522], [9.963, 10.041, 5.942], [0.976, 9.902, 5.423], [5.645, 8.907, 6.714], [2.952, 1.328, 8.614], [5.884, 0.598, 11.296], [3.698, 2.202, 14.847], [6.315, 4.344, 12.402], [3.304, 7.752, 11.451], [9.522, 0.638, 11.492], [3.657, 3.13, 13.522], [9.758, 5.48, 9.76], [2.338, 2.895, 6.193], [8.196, 1.059, 12.304], [3.576, 6.802, 10.15], [6.559, 4.287, 10.767], [3.351, 7.867, 7.789], [0.69, 3.065, 6.061], [9.98, 10.101, 7.564], [4.397, 5.188, 6.304], [5.847, 0.627, 9.684], [6.074, 9.504, 9.364], [3.083, 6.839, 12.802], [5.934, 4.643, 6.101], [2.359, 10.478, 6.038], [3.961, 5.355, 7.872], [3.424, 9.337, 5.616], [2.252, 0.192, 7.67], [2.692, 1.472, 5.443], [4.458, 0.77, 8.878], [8.807, 7.499, 6.762], [10.143, 7.243, 7.626], [4.354, 6.725, 5.689], [10.3, 7.869, 10.192], [8.829, 3.224, 10.249], [6.648, 2.06, 9.34], [9.003, 0.622, 8.346], [7.481, 0.161, 7.916], [1.931, 8.611, 11.264], [3.901, 5.027, 23.148], [5.051, 3.276, 23.573], [1.279, 6.832, 17.535], [4.799, 1.511, 19.619], [4.971, 6.669, 17.421], [9.888, 8.583, 19.604], [10.3, 3.286, 23.577], [3.275, 0.074, 19.215], [10.231, 1.281, 17.58], [0.772, 3.172, 19.836], [2.608, 3.284, 23.524], [2.946, 4.505, 13.909], [5.371, 5.028, 21.759], [8.405, 9.588, 18.649], [9.43, 6.711, 19.87], [5.37, 8.529, 21.757], [10.297, 10.285, 23.572], [3.22, 9.69, 16.173], [7.855, 10.283, 23.523], [7.897, 8.533, 21.565], [5.372, 1.531, 21.754], [1.416, 3.167, 16.161], [2.606, 10.281, 23.52], [0.003, 8.518, 17.673], [0.152, 5.209, 17.84], [2.65, 1.536, 21.565], [2.943, 8.175, 17.46], [2.648, 8.535, 21.56], [2.974, 5.572, 17.737], [5.048, 10.28, 23.57], [5.045, 6.778, 23.572], [7.615, 2.988, 16.35], [6.687, 3.583, 18.108], [1.236, 10.286, 22.047], [1.414, 1.36, 18.777], [7.899, 5.032, 21.568], [10.296, 6.782, 23.573], [7.33, 9.185, 12.947], [7.854, 6.786, 23.523], [8.62, 7.788, 15.071], [6.489, 3.28, 22.048], [6.458, 9.724, 18.097], [1.239, 3.286, 22.049], [0.004, 9.994, 15.292], [6.085, 1.378, 18.045], [7.9, 1.535, 21.566], [5.947, 10.347, 19.986], [7.858, 3.283, 23.524], [3.17, 3.75, 16.933], [3.898, 8.529, 23.146], [9.149, 8.532, 23.151], [9.908, 4.772, 19.647], [6.485, 6.779, 22.048], [9.152, 5.032, 23.152], [2.604, 6.784, 23.516], [3.904, 1.529, 23.148], [1.488, 7.368, 19.612], [7.02, 8.806, 14.991], [6.487, 10.281, 22.047], [0.12, 8.535, 21.761], [3.174, 2.55, 18.563], [0.83, 10.197, 19.901], [5.924, 3.156, 19.956], [5.019, 10.252, 16.508], [9.152, 1.535, 23.152], [3.172, 8.648, 19.528], [0.122, 1.538, 21.761], [2.65, 5.03, 21.563], [1.234, 6.784, 22.044], [1.105, 7.108, 15.503], [9.727, 4.92, 14.774], [0.12, 5.034, 21.759], [9.503, 10.147, 16.954], [6.377, 8.021, 16.838], [5.121, 3.281, 12.826], [0.202, 7.52, 12.954], [1.173, 5.694, 13.814], [2.806, 10.09, 14.244], [9.712, 3.438, 16.618], [4.572, 6.487, 13.928], [7.685, 10.322, 16.23], [8.611, 3.726, 18.705], [4.362, 9.657, 13.354], [10.307, 8.256, 14.714], [6.204, 5.475, 18.256], [4.492, 5.952, 15.642], [5.959, 1.695, 15.721], [5.083, 3.419, 16.779], [2.126, 0.606, 16.858], [4.982, 8.086, 19.017], [1.262, 1.358, 14.84], [5.008, 8.287, 14.451]]}, "structure_after_r2SCAN": {"cell_angstrom": [10.5, 10.5, 29.0], "elements": "O O O O O Si Si Si Si O Si Si O O O O O O O O Si Si O O Si Si O O O O Si O O Si Si O O Si O O Si Si Si Si O Si O O O O O O Si Si O O O Si O O O O O Si O O O O O Si O O Hf O Hf Hf Hf Hf O O O O O O O O O O O Hf O O O O O O O O O O O O O O Hf Hf Hf O O O O O Hf Hf Hf O O O O O Hf Hf Hf Hf Hf Hf O Hf O Hf Hf O O O O O Hf Hf O O Hf O O O Ga O O O Dy O Dy Ga O O Ga Ga O O Dy O O O Dy O", "tags": "01101001111001001110010101100011110000111111101110000111000000000011100122111121112121122122212112121221121221212121121212212222112211112122211211111111111111111111", "positions_angstrom": [[1.5, 6.109, 8.758], [0.256, 1.602, 11.815], [10.045, 9.712, 11.986], [9.453, 1.032, 5.431], [9.724, 2.559, 14.19], [4.208, 8.184, 6.436], [9.647, 2.476, 6.226], [9.119, 3.926, 13.571], [0.3, 8.379, 11.536], [4.318, 8.94, 11.605], [7.307, 3.519, 9.533], [3.072, 6.487, 8.624], [7.533, 4.379, 8.127], [10.007, 4.49, 12.228], [8.498, 3.562, 5.812], [2.8, 2.696, 7.75], [2.257, 1.397, 10.061], [0.986, 3.621, 10.375], [5.787, 5.914, 12.726], [9.347, 2.106, 7.789], [7.524, 4.675, 6.541], [9.975, 4.184, 10.616], [7.769, 8.031, 7.869], [2.492, 2.584, 12.44], [6.704, 9.218, 7.899], [0.03, 6.686, 9.066], [7.576, 3.93, 13.075], [3.265, 4.152, 5.666], [8.193, 6.123, 6.156], [9.105, 8.671, 5.629], [1.547, 2.317, 11.154], [5.747, 0.483, 13.688], [9.202, 0.501, 9.915], [6.82, 0.179, 12.459], [9.963, 10.041, 5.942], [0.976, 9.902, 5.423], [5.645, 8.907, 6.714], [2.952, 1.328, 8.614], [5.873, 0.659, 11.238], [3.683, 2.28, 14.766], [6.232, 4.45, 12.292], [3.232, 7.786, 11.38], [9.504, 0.627, 11.492], [3.627, 3.238, 13.474], [9.72, 5.423, 9.642], [2.338, 2.895, 6.193], [8.183, 1.064, 12.295], [3.577, 6.784, 10.139], [6.473, 4.341, 10.664], [3.351, 7.867, 7.789], [0.69, 3.065, 6.061], [9.98, 10.101, 7.564], [4.397, 5.188, 6.304], [5.856, 0.637, 9.637], [6.078, 9.504, 9.359], [2.985, 6.895, 12.733], [5.934, 4.643, 6.101], [2.359, 10.478, 6.038], [3.961, 5.355, 7.872], [3.424, 9.337, 5.616], [2.252, 0.192, 7.67], [2.692, 1.472, 5.443], [4.458, 0.77, 8.878], [8.807, 7.499, 6.762], [10.143, 7.243, 7.626], [4.354, 6.725, 5.689], [10.185, 7.809, 10.161], [8.754, 3.206, 10.254], [6.624, 2.074, 9.268], [9.003, 0.622, 8.346], [7.481, 0.161, 7.916], [1.838, 8.584, 11.126], [3.795, 5.194, 22.906], [4.945, 3.443, 23.331], [1.215, 6.938, 17.384], [4.712, 1.689, 19.376], [4.914, 6.763, 17.341], [9.796, 8.729, 19.387], [10.194, 3.453, 23.335], [3.195, 0.248, 19.02], [10.186, 1.403, 17.287], [0.699, 3.312, 19.587], [2.502, 3.451, 23.282], [3.013, 4.629, 13.997], [5.265, 5.194, 21.517], [8.337, 9.77, 18.43], [9.327, 6.866, 19.63], [5.264, 8.696, 21.515], [10.191, 10.452, 23.33], [3.192, 9.762, 15.941], [7.749, 10.45, 23.281], [7.791, 8.7, 21.323], [5.266, 1.698, 21.512], [1.356, 3.288, 15.916], [2.5, 10.448, 23.278], [-0.082, 8.628, 17.461], [0.059, 5.341, 17.633], [2.544, 1.703, 21.323], [2.867, 8.299, 17.27], [2.542, 8.702, 21.318], [2.901, 5.682, 17.508], [4.942, 10.446, 23.328], [4.939, 6.944, 23.33], [7.577, 3.12, 16.15], [6.648, 3.739, 17.909], [1.13, 10.453, 21.805], [1.371, 1.501, 18.521], [7.793, 5.199, 21.326], [10.19, 6.949, 23.331], [7.225, 9.187, 12.822], [7.748, 6.953, 23.281], [8.505, 7.81, 14.952], [6.383, 3.447, 21.805], [6.376, 9.872, 17.92], [1.133, 3.453, 21.807], [-0.131, 10.046, 15.072], [6.049, 1.531, 17.845], [7.794, 1.702, 21.324], [5.829, 10.501, 19.762], [7.752, 3.45, 23.282], [3.152, 3.903, 16.598], [3.792, 8.696, 22.904], [9.043, 8.699, 22.909], [9.819, 4.919, 19.435], [6.379, 6.946, 21.806], [9.046, 5.199, 22.91], [2.498, 6.951, 23.274], [3.798, 1.696, 22.906], [1.39, 7.5, 19.422], [6.922, 8.853, 14.875], [6.381, 10.448, 21.805], [0.014, 8.702, 21.519], [3.113, 2.675, 18.243], [0.758, 10.345, 19.65], [5.807, 3.336, 19.722], [4.94, 10.387, 16.375], [9.046, 1.702, 22.91], [3.063, 8.827, 19.311], [0.016, 1.705, 21.519], [2.544, 5.196, 21.321], [1.128, 6.95, 21.802], [1.043, 7.179, 15.352], [9.635, 5.017, 14.65], [0.014, 5.2, 21.517], [9.419, 10.256, 16.745], [6.275, 8.151, 16.72], [5.056, 3.371, 12.717], [0.131, 7.476, 12.867], [1.112, 5.693, 13.77], [2.708, 10.229, 14.031], [9.663, 3.546, 16.471], [4.487, 6.563, 13.832], [7.598, 10.418, 16.009], [8.56, 3.808, 18.529], [4.285, 9.774, 13.192], [10.194, 8.278, 14.597], [6.238, 5.643, 18.122], [4.576, 6.058, 15.542], [5.928, 1.815, 15.573], [5.074, 3.584, 16.584], [2.045, 0.635, 16.639], [4.863, 8.19, 18.894], [1.125, 1.399, 14.704], [4.843, 8.411, 14.352]]}, "notes_on_the_results": {"known_limit": "Where our DFT code holds a lanthanide's 4f shell in the core, it uses pslibrary's PAW files with an added f projector. That projector was set by agreement with VASP, so a repeat in VASP isn't wholly independent. "}, "run_times": ["melt and quench of 2 cells with the learned potential PET-MAD, 64 runs (164 atoms): 2,379 to 7,115 s each on 4 vCPUs (AMD EPYC, Intel Xeon).", "r²SCAN relaxation in our DFT code, 128 runs (164 atoms): 133 to 1,207 s each on 16 vCPUs (AMD EPYC, Intel Xeon).", "HSE06 single point in our DFT code, 4 runs (164 atoms): 446 to 975 s each on 16 vCPUs (AMD EPYC, Intel Xeon)."]}